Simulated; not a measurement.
{"series": "infrared bands: dissociative adsorption, as the site's atoms change (reaction: Ge₂H₆(g) → Ge₂H₅* + H*; crystal: Si; face: (001)-2×1; cover of the other sites: none; site: the two atoms of one dimer)", "what_changes": "the site's atoms", "about": "These values are gathered from the members' own records, and the series may have further members that aren't given here. A pair of members is compared in the methods that have both. The methods disagree on it if two put it in opposite orders, each by more than any stated margin, and it's otherwise too close to tell if one is within that margin. Signs are counted likewise. A percentage is null where the mean size is within the margin. Agreement between methods doesn't show that they're right.", "quantities": [{"quantity": "the harmonic wavenumber of the mean M–H stretch of MH₂, after the step, in cm⁻¹", "methods_and_checks": ["Plane-wave PAW DFT on slabs in VASP 6.6.1, with each method's force constants at its own minimum, for the atoms around the named group alone. In the quantity's name, M stands for an added group's central atom, A for one of the face's own atoms other than C, N, O or a chalcogen, and Hal for a halogen. A mean is over r²SCAN+rVV10's modes of that motion, by our code's assignment, whatever their phase or intensity, so neither it nor a highest mode need be where a member's band peaks. The other methods' modes are matched to those. Anharmonicity, which these values lack, lowers a stretch of H by about 4%, or more if it's hydrogen-bonded. Against 31 measured bands of groups on semiconductors, r²SCAN+rVV10's wavenumbers (with anharmonicity for stretches of H, and otherwise harmonic) are a median 0.6% off, or 12 cm⁻¹, with 12 too high. 30 are within 6%, and the worst is 7% off. Of 23 differences of 20 cm⁻¹ or more between like bands, 23 have the right sign, and their median error is 30%. That passed our marks, which were a median of 2.5%, nine in ten within 6%, four signs in five, and differences to 50%."], "members": [{"member": "at the two atoms of one dimer (bare Ge and bare Ge)", "note": "Here it mixes the Ge–H stretch of GeH₂ on Ge (50%) and the Ge–H stretch of GeH₂ on two Ge (50%).", "r²SCAN+rVV10": 2108.0, "rev-vdW-DF2": 2016.0, "PBEsol": 2029.0}, {"member": "at the two atoms of one dimer (bare Si and bare Ge)", "note": "Here it mixes the Ge–H stretch of GeH₂ on Ge (50%) and the Ge–H stretch of GeH₂ on two Ge (50%).", "r²SCAN+rVV10": 2113.0, "rev-vdW-DF2": 2018.0, "PBEsol": 2031.0}], "agreement": {"margin": 10.0, "all methods": {"on_each_member's_sign": {"agree": 2, "disagree": 0}, "on_each_pair's_order": {"agree": 0, "disagree": 0, "too_close_to_tell": 1}}, "rev-vdW-DF2 against r²SCAN+rVV10": {"on_each_member's_sign": {"agree": 2, "disagree": 0}, "on_each_pair's_order": {"agree": 0, "disagree": 0, "too_close_to_tell": 1}, "mean_difference": -93.5, "mean_absolute_difference_as_percent_of_the_mean_size": 4.4, "mean_absolute_difference_in_changes_between_members_as_percent_of_their_mean_size": null}, "PBEsol against r²SCAN+rVV10": {"on_each_member's_sign": {"agree": 2, "disagree": 0}, "on_each_pair's_order": {"agree": 0, "disagree": 0, "too_close_to_tell": 1}, "mean_difference": -80.5, "mean_absolute_difference_as_percent_of_the_mean_size": 3.8, "mean_absolute_difference_in_changes_between_members_as_percent_of_their_mean_size": null}}}, {"quantity": "the harmonic wavenumber of the mean A–H stretch of AH, after the step, in cm⁻¹", "methods_and_checks": ["Plane-wave PAW DFT on slabs in VASP 6.6.1, with each method's force constants at its own minimum, for the atoms around the named group alone. In the quantity's name, M stands for an added group's central atom, A for one of the face's own atoms other than C, N, O or a chalcogen, and Hal for a halogen. A mean is over r²SCAN+rVV10's modes of that motion, by our code's assignment, whatever their phase or intensity, so neither it nor a highest mode need be where a member's band peaks. The other methods' modes are matched to those. Anharmonicity, which these values lack, lowers a stretch of H by about 4%, or more if it's hydrogen-bonded. Against 31 measured bands of groups on semiconductors, r²SCAN+rVV10's wavenumbers (with anharmonicity for stretches of H, and otherwise harmonic) are a median 0.6% off, or 12 cm⁻¹, with 12 too high. 30 are within 6%, and the worst is 7% off. Of 23 differences of 20 cm⁻¹ or more between like bands, 23 have the right sign, and their median error is 30%. That passed our marks, which were a median of 2.5%, nine in ten within 6%, four signs in five, and differences to 50%."], "members": [{"member": "at the two atoms of one dimer (bare Ge and bare Ge)", "note": "Here it's the mean Ge–H stretch of GeH on Ge and two Si.", "r²SCAN+rVV10": 2064.0, "rev-vdW-DF2": 1968.0, "PBEsol": 1998.0}, {"member": "at the two atoms of one dimer (bare Si and bare Ge)", "note": "Here it's the mean Si–H stretch of SiH on Ge and two Si.", "r²SCAN+rVV10": 2155.0, "rev-vdW-DF2": 2076.0, "PBEsol": 2086.0}], "agreement": {"margin": 10.0, "all methods": {"on_each_member's_sign": {"agree": 2, "disagree": 0}, "on_each_pair's_order": {"agree": 1, "disagree": 0}}, "rev-vdW-DF2 against r²SCAN+rVV10": {"on_each_member's_sign": {"agree": 2, "disagree": 0}, "on_each_pair's_order": {"agree": 1, "disagree": 0}, "mean_difference": -87.5, "mean_absolute_difference_as_percent_of_the_mean_size": 4.1, "mean_absolute_difference_in_changes_between_members_as_percent_of_their_mean_size": 18.7}, "PBEsol against r²SCAN+rVV10": {"on_each_member's_sign": {"agree": 2, "disagree": 0}, "on_each_pair's_order": {"agree": 1, "disagree": 0}, "mean_difference": -67.5, "mean_absolute_difference_as_percent_of_the_mean_size": 3.2, "mean_absolute_difference_in_changes_between_members_as_percent_of_their_mean_size": 3.3}}}, {"quantity": "the harmonic wavenumber of the mean scissor of MH₂, after the step, in cm⁻¹", "methods_and_checks": ["Plane-wave PAW DFT on slabs in VASP 6.6.1, with each method's force constants at its own minimum, for the atoms around the named group alone. In the quantity's name, M stands for an added group's central atom, A for one of the face's own atoms other than C, N, O or a chalcogen, and Hal for a halogen. A mean is over r²SCAN+rVV10's modes of that motion, by our code's assignment, whatever their phase or intensity, so neither it nor a highest mode need be where a member's band peaks. The other methods' modes are matched to those. Anharmonicity, which these values lack, lowers a stretch of H by about 4%, or more if it's hydrogen-bonded. Against 31 measured bands of groups on semiconductors, r²SCAN+rVV10's wavenumbers (with anharmonicity for stretches of H, and otherwise harmonic) are a median 0.6% off, or 12 cm⁻¹, with 12 too high. 30 are within 6%, and the worst is 7% off. Of 23 differences of 20 cm⁻¹ or more between like bands, 23 have the right sign, and their median error is 30%. That passed our marks, which were a median of 2.5%, nine in ten within 6%, four signs in five, and differences to 50%."], "members": [{"member": "at the two atoms of one dimer (bare Ge and bare Ge)", "note": "Here it mixes the scissor of GeH₂ on two Ge (51%) and the scissor of GeH₂ on Ge (49%).", "r²SCAN+rVV10": 839.0, "rev-vdW-DF2": 810.0, "PBEsol": 805.0}, {"member": "at the two atoms of one dimer (bare Si and bare Ge)", "note": "Here it mixes the scissor of GeH₂ on two Ge (51%) and the scissor of GeH₂ on Ge (49%).", "r²SCAN+rVV10": 840.0, "rev-vdW-DF2": 810.0, "PBEsol": 805.0}], "agreement": {"margin": 10.0, "all methods": {"on_each_member's_sign": {"agree": 2, "disagree": 0}, "on_each_pair's_order": {"agree": 0, "disagree": 0, "too_close_to_tell": 1}}, "rev-vdW-DF2 against r²SCAN+rVV10": {"on_each_member's_sign": {"agree": 2, "disagree": 0}, "on_each_pair's_order": {"agree": 0, "disagree": 0, "too_close_to_tell": 1}, "mean_difference": -29.5, "mean_absolute_difference_as_percent_of_the_mean_size": 3.5, "mean_absolute_difference_in_changes_between_members_as_percent_of_their_mean_size": null}, "PBEsol against r²SCAN+rVV10": {"on_each_member's_sign": {"agree": 2, "disagree": 0}, "on_each_pair's_order": {"agree": 0, "disagree": 0, "too_close_to_tell": 1}, "mean_difference": -34.5, "mean_absolute_difference_as_percent_of_the_mean_size": 4.1, "mean_absolute_difference_in_changes_between_members_as_percent_of_their_mean_size": null}}}]}